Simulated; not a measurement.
{"formula": "CaRh2Cu4", "space_group": "I4/mmm", "property": "magnetic ordering temperature, exchange couplings and magnons", "method": {"name": "r²SCAN linear response, with a classical Monte Carlo", "program": "The DFT code and UppASD 6.0.2"}, "notes": ["The spins are turned slightly, with all the electrons free to relax, and the energy is mapped on E = −Σ J e·e over pairs of unit vectors, so a positive J favours parallel spins.", "The Curie–Weiss temperature is much rougher than an ordering temperature, and can have the wrong sign where couplings compete.", "A coupling's neighbours are the number of such pairs that an atom of its first site has, on average.", "The remaining notes are on the crystal's structure and ground state.", "r²SCAN can give a metal moments that are too large, or that the real one lacks, and can choose the wrong order."], "caution": "Some of these results are doubtful; see the notes after them.", "values": {"curie_temperature_K": 251, "mean_field_temperature_K": 472, "curie_weiss_temperature_K": 472, "model_keeps_the_order": true, "magnon_bandwidth_meV": 816, "spin_wave_stiffness_meV_Å2": 821, "exchange_stiffness_pJ_per_m": 3.8, "mean_spins_with_what_they_induce_μB": {"Rh": 0.58}, "chief_couplings": [{"pair": "Rh–Rh", "distance_Å": 2.53, "neighbours": 2, "J_meV": 47.9}, {"pair": "Rh–Rh", "distance_Å": 4.49, "neighbours": 4, "J_meV": 4.1}, {"pair": "Rh–Rh", "distance_Å": 5.15, "neighbours": 8, "J_meV": -0.43}, {"pair": "Rh–Rh", "distance_Å": 6.35, "neighbours": 4, "J_meV": -0.8}, {"pair": "Rh–Rh", "distance_Å": 6.76, "neighbours": 8, "J_meV": 0.45}, {"pair": "Rh–Rh", "distance_Å": 6.83, "neighbours": 4, "J_meV": 0.5}, {"pair": "Rh–Rh", "distance_Å": 6.83, "neighbours": 4, "J_meV": -0.3}]}, "structure": {"cell": {"a": 6.349, "c": 5.06}, "sites": [["Ca", "2a", 0, 0, 0], ["Rh", "4d", 0, 0.5, 0.25], ["Cu", "8h", 0.3057, 0.3057, 0]], "relaxed_in": "r²SCAN", "starting_structure": "a calculated one from the Alexandria database"}, "ground_state": {"method": "r²SCAN", "program": "dft", "energy_above_hull_meV_per_atom": 80, "magnetic_order": "ferromagnetic"}, "notes_on_the_results": {"notes": ["In this calculation it is a metal.", "All of one atom's couplings add up to: Rh +122 meV. The model fades them out between 12 and 24 Å, and each sum is of the faded ones, though the chief couplings are given whole.", "In the model this order is stable against every small turn, so no spiral, canting or other order lies lower.", "Moments this small change their size as they turn, which the model leaves out, so the temperatures may be wrong by a factor of two or more.", "The magnons are from linear spin-wave theory without anisotropy. Their stiffness is the geometric mean of three principal values that run from 480 to 2400 meV Å². The higher magnons would be broadened by the electrons' spin flips. The model holds these small moments at a fixed size, so its magnons may be far off.", "The response is on a k-mesh of 1,000 points, with a smearing of 0.1 eV.", "A metal's distant couplings converge slowly. In our test on 142 metals of up to 16 atoms, by the force theorem, a k-mesh 1.5 times as fine, with the couplings faded out by 36 Å, changed the mean-field temperature by a median 1%. It changed those stiffnesses and magnon speeds that we would give as values by a median 3%, and one in ten by over 14%, and it reversed the order's stability against small turns in 9 of the metals.", "The remaining notes are on the crystal's structure and ground state.", "The ground state leaves out spin–orbit coupling, which is strong on Rh, and can change or remove the moments, and with them the order and any gap."]}, "run_times": {"this_property": ["r²SCAN single point (7 atoms, 192 k-points, spin-polarised, light settings): 11 s on 4 vCPUs (Intel Xeon).", "r²SCAN single point with exchange couplings (7 atoms, 10×10×10 k-mesh, spin-polarised): 4.8 min on 8 vCPUs (Intel Xeon).", "UppASD, classical Heisenberg Monte Carlo temperature scan with the model's ground state and spin waves (2 spins and 1,154 couplings per cell, supercells of some thousands of spins): 3.6 min on 4 vCPUs (Intel Xeon).", "Together these used 53 vCPU-minutes."]}}